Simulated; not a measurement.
{"material": "amorphous Sb₅₉Te₃₀S₁₁", "family": "selector and phase-change alloys", "design": {"base": "Sb", "second": "S", "second_percent": 11, "third": "Te", "third_percent": 30, "fourth": null, "fourth_percent": 0}, "nominal_atomic_percent": {"S": 11.0, "Sb": 59.0, "Te": 30.0}, "method": "One cell of this glass, which learned potentials quenched from the melt and DFT then relaxed. One cell's values scatter about the glass's. The melts were cooled under a load, which was chosen to bring six trial glasses near their measured densities. So fast a quench leaves more disorder than a real glass has, and the composition may really crystallise or unmix. VASP then calculated the cells in r²SCAN+rVV10 at one k-point, without spin. A cell counts as relaxed if no force is over 0.15 eV/Å. A learned potential proposes how the ions follow a strain or a field, and directions in which it slides are pinned. That can leave one cell's modulus a fifth too high. The moduli are Voigt's averages, an upper bound. Neighbours are counted within 0.4 Å of the sum of their covalent radii but not across four-membered rings, and their means are over the atoms. The mean bond length averages each kind of bond's median. The formation energy is from the elements' crystals and molecules, whose runs had their own cutoff and k-meshes, with no correction. The electrons' responses are plain r²SCAN's. The spectrum is of independent electrons on a finer mesh, with the empty bands raised by HSE06's shift. Tauc's line is fitted where α is 100,000 to 400,000 per cm. The index is at 1550 nm, from that spectrum alone. The index leaves out the defects' absorption, below the Tauc gap or under 0.25 eV in r²SCAN. A nearly gapless cell's index can be a fifth from the others'.", "check_against_measurements": {"summary": "Against measurements on chalcogenide films and glasses, this method's mean error, and its root-mean-square error in a change, were: density 3% low and 4% (32 cases, and 1 with no value); Young's modulus 14% low and 20% (32 cases); index 7% high and 11% (18 cases); dielectric constant κ 4% high and 24% (8 cases, and 2 with no value); Tauc gap 22% low and 29% (27 cases). Over amorphous materials of all sorts, they were 1% high and 2% for 50 bond lengths, and 1% high and 13% for 53 coordination numbers. Between like materials the Tauc gap did no better than predicting no change. There were too few cases to judge dielectric constant κ. No formation energy or thermal conductivity was compared.", "properties": {"density": {"bar": "met", "least_change_taken_as_resolved": "10%"}, "Young's modulus": {"bar": "missed, with an error in a change of 20%, against a bar of 13% and 44% for predicting no change", "least_change_taken_as_resolved": "22%"}, "refractive index": {"bar": "missed, with an error in a change of 11%, against a bar of 3.5% and 22% for predicting no change", "least_change_taken_as_resolved": "13%"}, "mean bond length": {"bar": "missed, with an error in a change of 2.7% among films, against a bar of 2% and 22% for predicting no change", "least_change_taken_as_resolved": "4%"}, "mean coordination number": {"bar": "missed, with an error in a change of 13% (15% among films), against a bar of 10% and 69% for predicting no change", "least_change_taken_as_resolved": "17%"}}, "failed": {"Tauc gap, between like materials": "an error in a change of 29%, against a bar of 9% and 24% for predicting no change"}}, "atoms_in_the_cell": {"S": 11, "Sb": 60, "Te": 30}, "density_g_per_cm3": 5.876, "youngs_modulus_gpa": 29.885, "mean_coordination": 2.832, "mean_bond_length_angstrom": 2.852, "formation_energy_ev_per_atom": 0.011, "refractive_index": 5.888, "tauc_gap_ev": 0.398, "bulk_modulus_gpa": 22.399, "shear_modulus_gpa": 11.695, "hse06_gap_between_levels_at_gamma_ev": 0.587, "failures": ["It gave no response to a field. The electrons didn't reach self-consistency."], "structure_from_the_learned_potential": {"cubic_cell_side_angstrom": 14.652, "positions_angstrom": {"S": [[0.359, 10.954, 9.573], [11.548, 4.345, 10.177], [14.555, 7.428, 4.182], [3.93, 11.134, 5.411], [6.831, 12.676, 4.495], [6.317, 11.505, 10.782], [7.018, 9.283, 5.192], [0.804, 13.148, 0.01], [11.419, 6.342, 4.696], [4.037, 0.145, 6.12], [0.902, 2.027, 1.622]], "Sb": [[2.361, 7.786, 7.538], [4.153, 13.267, 4.174], [6.785, 10.506, 3.023], [10.151, 8.145, 13.745], [12.933, 2.316, 9.622], [0.327, 5.459, 6.221], [4.966, 12.177, 13.452], [12.772, 8.854, 2.134], [13.812, 9.936, 12.63], [8.307, 9.448, 11.987], [8.204, 4.641, 5.477], [6.114, 5.749, 7.198], [6.781, 5.4, 3.002], [9.844, 14.613, 3.095], [8.692, 0.931, 7.125], [11.728, 5.888, 7.099], [9.318, 2.244, 11.639], [8.831, 5.616, 13.324], [13.244, 12.697, 11.596], [12.79, 13.492, 14.365], [1.506, 11.978, 7.62], [4.15, 11.848, 9.474], [4.941, 6.358, 0.129], [3.323, 7.835, 2.138], [0.281, 10.726, 2.241], [12.555, 4.066, 2.624], [9.582, 13.023, 5.696], [11.077, 10.636, 4.242], [1.772, 9.339, 0.224], [4.072, 8.1, 12.656], [10.067, 2.881, 3.622], [9.158, 7.275, 7.725], [2.931, 5.497, 9.41], [1.538, 9.272, 4.505], [2.726, 4.533, 4.775], [8.312, 3.504, 9.146], [13.071, 5.154, 11.99], [14.212, 11.184, 5.629], [6.159, 11.174, 6.554], [11.646, 10.94, 9.019], [2.607, 3.316, 12.234], [8.143, 13.262, 14.215], [11.918, 10.655, 14.648], [9.659, 8.137, 4.856], [5.744, 2.376, 9.793], [2.331, 14.64, 1.264], [5.542, 6.925, 10.385], [8.175, 12.931, 9.922], [1.326, 13.787, 12.054], [8.43, 6.168, 10.424], [1.153, 5.887, 2.481], [13.188, 1.541, 1.302], [0.175, 8.49, 9.318], [2.746, 4.546, 0.231], [0.483, 0.013, 8.097], [4.762, 9.157, 8.524], [2.719, 11.211, 11.886], [6.075, 2.049, 0.023], [13.763, 3.03, 5.02], [1.786, 1.113, 5.721]], "Te": [[6.542, 14.512, 1.691], [9.391, 11.292, 2.006], [3.667, 0.769, 13.368], [1.691, 6.549, 11.933], [12.004, 13.2, 7.285], [4.346, 3.532, 7.486], [8.369, 7.681, 2.293], [9.978, 11.738, 12.141], [7.014, 2.1, 5.14], [11.281, 4.391, 14.008], [8.487, 3.664, 1.399], [12.881, 9.029, 7.145], [2.673, 0.497, 9.727], [6.367, 14.311, 8.098], [10.209, 0.468, 14.484], [14.131, 2.337, 12.35], [6.459, 9.782, 14.12], [11.798, 8.105, 11.387], [1.151, 13.52, 4.072], [5.46, 4.212, 12.039], [7.167, 0.335, 11.963], [4.263, 2.969, 2.065], [11.502, 2.943, 6.734], [3.75, 11.475, 1.274], [12.616, 14.326, 3.419], [9.008, 10.202, 8.299], [10.721, 0.377, 10.089], [14.235, 7.224, 0.125], [0.701, 3.826, 8.583], [4.498, 6.755, 5.016]]}}, "structure_relaxed_by_dft": {"cubic_cell_side_angstrom": 14.807, "positions_angstrom": {"S": [[0.225, 10.891, 9.62], [11.67, 4.476, 10.464], [14.625, 7.494, 4.195], [3.865, 11.268, 5.46], [6.821, 12.687, 4.426], [6.395, 11.829, 10.98], [6.926, 9.256, 5.23], [1.019, 13.293, 14.776], [11.442, 6.397, 4.791], [4.255, 0.149, 5.951], [0.935, 1.942, 1.667]], "Sb": [[2.58, 7.901, 7.547], [4.339, 13.303, 4.058], [6.744, 10.55, 3.054], [10.277, 8.27, 13.855], [13.012, 2.538, 9.728], [0.279, 5.597, 6.299], [5.024, 12.255, 13.74], [12.721, 8.903, 2.224], [13.885, 10.133, 12.871], [8.395, 9.567, 12.075], [8.19, 4.68, 5.508], [6.077, 5.807, 7.184], [6.875, 5.362, 2.932], [10.058, 0.102, 3.315], [8.778, 0.94, 7.208], [11.868, 6.188, 7.198], [9.457, 2.536, 11.72], [8.976, 5.712, 13.513], [13.367, 12.843, 11.872], [12.984, 13.521, 14.68], [1.561, 11.878, 7.738], [4.25, 11.939, 9.652], [4.738, 6.352, 0.054], [3.232, 7.881, 2.1], [0.177, 10.688, 2.147], [12.867, 4.07, 2.756], [9.653, 13.324, 5.864], [11.192, 10.608, 4.175], [1.581, 9.143, 0.121], [4.286, 8.309, 12.755], [10.299, 3.033, 3.748], [9.146, 7.478, 7.879], [2.913, 5.656, 9.533], [1.421, 9.374, 4.465], [2.567, 4.509, 4.741], [8.418, 3.682, 9.236], [13.326, 5.449, 12.286], [14.465, 11.493, 5.589], [6.034, 11.082, 6.655], [11.814, 10.954, 8.93], [2.444, 3.126, 12.174], [8.321, 13.37, 14.46], [11.941, 10.754, 0.071], [9.696, 8.187, 4.866], [5.857, 2.417, 9.875], [2.482, 0.055, 1.213], [5.742, 6.65, 10.74], [8.203, 13.292, 10.115], [1.339, 13.859, 12.28], [8.675, 6.244, 10.593], [1.103, 5.893, 2.503], [13.341, 1.525, 1.386], [0.239, 8.423, 9.25], [2.506, 4.557, 0.098], [0.716, 14.677, 8.191], [4.898, 9.218, 8.75], [2.817, 11.309, 12.072], [6.15, 2.128, 0.054], [13.948, 3.064, 5.226], [1.922, 0.874, 5.693]], "Te": [[6.539, 14.692, 1.665], [9.333, 11.358, 1.967], [3.713, 0.833, 13.402], [1.613, 7.351, 11.617], [12.038, 13.39, 7.432], [4.438, 3.564, 7.646], [8.552, 7.619, 2.319], [9.959, 11.891, 12.276], [7.171, 2.081, 5.169], [11.48, 4.617, 14.278], [8.59, 3.57, 1.426], [12.853, 9.187, 6.907], [2.833, 0.669, 9.834], [6.393, 14.58, 8.264], [10.453, 0.346, 14.74], [14.434, 2.38, 12.446], [6.55, 9.815, 14.235], [11.999, 8.191, 11.549], [1.22, 13.476, 3.995], [5.634, 4.225, 12.302], [7.395, 0.487, 12.155], [4.188, 3.102, 1.92], [11.576, 3.112, 6.834], [3.832, 11.402, 1.346], [12.811, 14.524, 3.549], [9.102, 10.278, 8.327], [10.981, 0.553, 10.462], [14.345, 7.09, 0.032], [0.691, 4.047, 8.719], [4.439, 6.598, 4.948]]}}, "run_times": ["melt and quench on a learned NEP in LAMMPS, and an anneal on PET-MAD-S 1.6, 6 runs (99 to 101 atoms): 799 to 2,328 s each on 4 vCPUs (AMD EPYC).", "r²SCAN+rVV10 relaxation in VASP, 5 runs (99 to 101 atoms): 787 to 1,649 s each on 16 vCPUs (AMD EPYC).", "r²SCAN response to a field in VASP, with no result, 2 runs: 59 to 18,163 s each on 16 vCPUs (AMD EPYC, Intel Xeon).", "r²SCAN+rVV10 elastic constants in VASP, 5 runs (99 to 101 atoms): 1,014 to 1,880 s each on 16 vCPUs (AMD EPYC, Intel Xeon).", "HSE06 levels in VASP, 4 runs (99 to 101 atoms): 151 to 262 s each on 16 vCPUs (AMD EPYC, Intel Xeon).", "r²SCAN optical spectrum in VASP, 4 runs (99 to 101 atoms): 660 to 847 s each on 16 vCPUs (AMD EPYC).", "r²SCAN response to a field in VASP, 2 runs (99 to 101 atoms): 5,823 to 13,686 s each on 16 vCPUs (AMD EPYC)."]}